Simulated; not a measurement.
{"formula": "NbRhP", "space_group": "Pnma", "property": "phonon spectrum", "method": {"name": "harmonic phonons by finite displacements in r²SCAN", "program": "Our DFT code for the forces and phonopy 4.13 for the interpolation, with our own scripts for the force constants and sums", "known_error": "In our tests of r²SCAN, 11 of 136 crystals with a measured structure had an imaginary mode, and in 7 crystals whose lowest mode was at 20i to 73i cm⁻¹, VASP's lay within 9 cm⁻¹ of it."}, "notes": ["The force constants are from frozen waves at 9 distinct wavevectors, on a superlattice that is at least 14 Å across.", "The electrons are smeared by 0.15 eV, which weakens any anomaly that comes from the Fermi surface.", "The zone's boundary is listed only where a wave doubles the cell.", "In a metal an imaginary mode can depend on the functional: in our test on a compound without moments, one of about 70i cm⁻¹ in r²SCAN was a real 75 in PBEsol.", "The k-points can move a metal's low modes far: in our tests a denser mesh raised one by half in one metal, and made a large imaginary one real in another.", "The dispersion's lines are in the reciprocal axes of the conventional cell, and run from Γ up to the wave that doubles the primitive cell. A point with * is interpolated, which is least sure for the lowest branches, and can make a real mode imaginary.", "A negative frequency is an imaginary one.", "Wavevectors q are in the reciprocal axes of the conventional cell."], "caution": "Some of these results are doubtful; see the notes after them.", "structure": {"cell": {"a": 6.352, "b": 3.744, "c": 7.156}, "sites": [["Nb", "4c", 0.0304, 0.25, 0.1665], ["Rh", "4c", 0.1483, 0.25, 0.5612], ["P", "4c", 0.2653, 0.25, 0.874]], "relaxed_in": "r²SCAN", "starting_structure": "a calculated one from the Materials Project"}, "values": {"has_imaginary_modes": true, "most_imaginary_frequency_cm-1": -39, "most_imaginary_at": "q = (1/2, 1/2, 0)", "highest_frequency_cm-1": 394, "optical_frequencies_at_gamma_cm-1": [87, 96, 113, 114, 130, 132, 140, 148, 153, 160, 165, 174, 175, 179, 180, 182, 197, 211, 212, 216, 220, 284, 305, 310, 333, 336, 346, 346, 352, 353, 354, 360, 394], "frequencies_at_zone_boundary_cm-1": {"q = (1/2, 1/2, 0)": [-39, -39, -39, -39, 128, 128, 128, 128, 141, 141, 141, 141, 163, 163, 163, 163, 194, 194, 194, 194, 205, 205, 205, 205, 305, 305, 305, 305, 356, 356, 356, 356, 374, 374, 374, 374], "q = (1/2, 1/2, 1/2)": [-28, -28, -28, -28, 126, 126, 126, 126, 143, 143, 143, 143, 169, 169, 169, 169, 191, 191, 191, 191, 209, 209, 209, 209, 304, 304, 304, 304, 354, 354, 354, 354, 376, 376, 376, 376], "q = (0, 1/2, 1/2)": [61, 61, 68, 68, 122, 122, 140, 140, 146, 146, 147, 147, 169, 169, 170, 170, 171, 171, 177, 177, 208, 208, 218, 218, 288, 288, 318, 318, 349, 349, 354, 354, 363, 363, 386, 386], "q = (0, 0, 1/2)": [69, 69, 74, 74, 122, 122, 129, 129, 138, 138, 150, 150, 160, 160, 160, 160, 181, 181, 190, 190, 210, 210, 222, 222, 294, 294, 321, 321, 340, 340, 349, 349, 350, 350, 375, 375], "q = (0, 1/2, 0)": [69, 69, 77, 77, 109, 109, 140, 140, 147, 147, 150, 150, 155, 155, 166, 166, 176, 176, 182, 182, 207, 207, 213, 213, 287, 287, 319, 319, 355, 355, 358, 358, 366, 366, 378, 378], "q = (1/2, 0, 0)": [77, 77, 86, 86, 113, 113, 124, 124, 134, 134, 140, 140, 163, 163, 179, 179, 184, 184, 187, 187, 197, 197, 218, 218, 299, 299, 319, 319, 338, 338, 347, 347, 356, 356, 378, 378], "q = (1/2, 0, 1/2)": [91, 91, 98, 98, 101, 101, 120, 120, 140, 140, 154, 154, 164, 164, 173, 173, 186, 186, 191, 191, 200, 200, 208, 208, 293, 293, 326, 326, 340, 340, 347, 347, 358, 358, 371, 371]}, "dispersion_cm-1": {"(ζ, 0, 0)": {"ζ = 0": [0, 0, 0, 87, 96, 113, 114, 130, 132, 140, 148, 153, 160, 165, 174, 175, 179, 180, 182, 197, 211, 212, 216, 220, 284, 305, 310, 333, 336, 346, 346, 352, 353, 354, 360, 394], "ζ = 1/4*": [39, 49, 74, 91, 106, 110, 115, 117, 135, 137, 155, 156, 158, 165, 166, 170, 183, 184, 184, 192, 207, 210, 216, 218, 287, 308, 310, 328, 336, 342, 347, 350, 354, 358, 362, 390], "ζ = 1/2": [77, 77, 86, 86, 113, 113, 124, 124, 134, 134, 140, 140, 163, 163, 179, 179, 184, 184, 187, 187, 197, 197, 218, 218, 299, 299, 319, 319, 338, 338, 347, 347, 356, 356, 378, 378]}, "(0, ζ, 0)": {"ζ = 0": [0, 0, 0, 87, 96, 113, 114, 130, 132, 140, 148, 153, 160, 165, 174, 175, 179, 180, 182, 197, 211, 212, 216, 220, 284, 305, 310, 333, 336, 346, 346, 352, 353, 354, 360, 394], "ζ = 1/4*": [60, 81, 86, 89, 94, 99, 109, 131, 135, 139, 142, 152, 159, 168, 171, 175, 180, 186, 191, 193, 196, 196, 212, 218, 283, 296, 311, 330, 343, 349, 354, 356, 357, 366, 368, 387], "ζ = 1/2": [69, 69, 77, 77, 109, 109, 140, 140, 147, 147, 150, 150, 155, 155, 166, 166, 176, 176, 182, 182, 207, 207, 213, 213, 287, 287, 319, 319, 355, 355, 358, 358, 366, 366, 378, 378]}, "(0, 0, ζ)": {"ζ = 0": [0, 0, 0, 87, 96, 113, 114, 130, 132, 140, 148, 153, 160, 165, 174, 175, 179, 180, 182, 197, 211, 212, 216, 220, 284, 305, 310, 333, 336, 346, 346, 352, 353, 354, 360, 394], "ζ = 1/4*": [37, 41, 78, 89, 98, 105, 126, 127, 130, 140, 153, 154, 155, 161, 173, 175, 178, 180, 182, 196, 209, 213, 217, 222, 287, 301, 313, 331, 337, 344, 347, 350, 352, 352, 364, 388], "ζ = 1/2": [69, 69, 74, 74, 122, 122, 129, 129, 138, 138, 150, 150, 160, 160, 160, 160, 181, 181, 190, 190, 210, 210, 222, 222, 294, 294, 321, 321, 340, 340, 349, 349, 350, 350, 375, 375]}}, "density_of_states": {"bin_width_cm-1": 20, "percent_of_modes": [0, 1, 2, 3, 4, 6, 8, 10, 11, 10, 10, 0, 0, 0, 5, 5, 2, 13, 8, 1], "percent_imaginary": 0.6}, "mean_frequency_cm-1": null, "zero_point_energy_meV_per_atom": null, "vibrational_entropy_J_per_K_mol_atoms": null, "isochoric_heat_capacity_J_per_K_mol_atoms": null}, "ground_state": {"method": "r²SCAN", "program": "our DFT code", "energy_above_hull_meV_per_atom": 0, "magnetic_order": "none"}, "notes_on_the_results": {"notes": ["The imaginary modes weren't calculated again with more k-points, although too few can make one where the bands are steep.", "There are imaginary modes at 2 of the 9 wavevectors that were calculated. The lowest calculated mode is 39i cm⁻¹ at q = (1/2, 1/2, 0). It has 49% of its kinetic energy on Nb and 43% on Rh. Nb moves furthest. So the crystal, as calculated, would distort at 0 K, unless zero-point motion prevents it. Heat can make such a structure stable, which harmonic phonons can't show.", "The sums over the modes don't count as values, since they need every mode to be real. With every imaginary mode, which is 0.6% of all, taken as a real one of the same size, the sums over the zone give a mean frequency of 213 cm⁻¹, a zero-point energy of 39.6 meV per atom, and at 298 K an entropy of 29.0 and a heat capacity of 22.5 J/(K·mol of atoms). The lowest gap in the spectrum runs from 222 to 283 cm⁻¹."]}, "run_times": {"this_property": ["Our DFT code, r²SCAN single point (12 atoms, 512 k-points): 36 s on 4 vCPUs (AMD EPYC).", "Our DFT code, r²SCAN single point, 68 runs: from 21 s (12 atoms, 512 k-points) to 3.4 min (48 atoms, 128 k-points) on 16 vCPUs (AMD EPYC), summing to 92 min.", "phonopy, phonon spectrum and thermal properties from given force constants (12 atoms): 1 s on 4 vCPUs (AMD EPYC).", "phonopy, phonon density of states from given force constants (12 atoms): 1 s on 4 vCPUs (AMD EPYC).", "phonopy, phonon dispersion from given force constants (12 atoms): 1 s on 4 vCPUs (AMD EPYC).", "Together these used 25 vCPU-hours."]}}